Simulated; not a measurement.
{"formula": "Na2Li3CuO4", "space_group": "C2/m", "property": "refractive index and optical absorption", "method": {"name": "r²SCAN by independent particles, moved to HSE06's gap, without excitons, local fields, phonons or spin–orbit coupling", "program": "dft"}, "notes": ["The onsets share the error of HSE06's gap. In our one test on a compound with trivalent Cu, Ag or Au, the mixed-valent AgO, HSE06's gap was a few tenths of an eV narrower than the measured one, though it often overstates other metals' gaps between d levels.", "Coordinates of k are in the reciprocal axes of the conventional cell.", "The remaining notes are on the crystal's structure and ground state.", "In our tests on oxides and fluorides of Cu or Ag that is beyond divalent, the gap in r²SCAN was typically 45 to 65% narrower than HSE06's, which may itself be too wide."], "caution": "Some of these results are doubtful; see the notes after them.", "values": {"refractive_index_at_long_wavelengths": 1.9, "electronic_permittivity": 3.6, "refractive_index_at_589_nm": 2.01, "refractive_index_at_589_nm_by_polarisation": {"at 28° from c": 1.68, "along b": 2.12, "at 48° from a": 2.19}, "birefringence_at_long_wavelengths": 0.392, "birefringence_at_589_nm": 0.51, "abbe_number": 9.0, "onset_of_direct_absorption_at_1_per_μm_eV": 3.15, "onset_above_band_gap_eV": 0.58, "onset_of_direct_absorption_at_10_per_μm_eV": 3.31, "direct_absorption_at_589_nm_per_μm": 0, "efficiency_of_an_ideal_solar_cell_0.5_μm_thick_by_direct_absorption_percent": 2.4}, "structure": {"cell": {"a": 4.805, "b": 9.488, "c": 5.108, "beta": 110.53}, "sites": [["Na", "4g", 0, 0.3146, 0], ["Li", "2a", 0, 0, 0], ["Li", "4h", 0, 0.2135, 0.5], ["Cu", "2d", 0, 0.5, 0.5], ["O", "8j", 0.2429, 0.1361, 0.2884]], "relaxed_in": "r²SCAN", "starting_structure": "a calculated one, made by putting other elements into a structure from the Materials Project or the Crystallography Open Database and relaxing it with the learned potential PET-OMat"}, "ground_state": {"method": "r²SCAN", "program": "dft", "energy_above_hull_meV_per_atom": 43, "magnetic_order": "none"}, "notes_on_the_results": {"notes": ["The shift to HSE06's gap, of 1.40 eV, is probably set by d or f levels. It would then be false for the other transitions, and this spectrum far from the real one.", "Every transition is moved up by 1.40 eV, which makes the least direct gap 3.14 eV, as in HSE06. The band gap in HSE06 is 2.58 eV, and without phonons nothing is absorbed between the two.", "The transition across r²SCAN's least direct gap, at a point near k = (0.12, 1, 0.32), is weak: its Kane energy 2|p|²/m is 0.03 eV, as a mean over polarisations. The first transition at that point whose mean Kane energy is 1 eV or more lies 1.80 eV higher.", "The polarisations' onsets lie close together: their spread, from where one reaches 1 per μm to where all do, is 0.06 eV.", "Up to 10 eV, the mean ε₂, smoothed by 0.1 eV, has peaks of 4.9 at 4.0 eV, 4.0 at 6.0 eV, 2.4 at 7.9 eV and 1.4 at 8.8 eV.", "Sunlight (AM1.5G) offers 5.3 mA/cm² above the band gap of 2.58 eV, of which a film 500 nm thick on a mirror, with no reflection at its front, absorbs 1.2 by direct transitions. With only the radiative loss of a perfect absorber with that gap, a film's efficiency would be 2.4%. With so indirect a gap a real film also absorbs with a phonon's help, as silicon does, and could be far more efficient.", "If this gap lies between the filled and the empty d levels of Cu, HSE06 may overstate it, since in pyrite it sets such levels over 1 eV farther apart than GW does (Zhang and Jiang, 2021, Front. Chem. 9, 747972). The onsets would then be too high, and the index too low.", "In hindsight, the test on AgO probably shows no error of HSE06's."], "on_the_method": {"known_error": "In our test on pyrite, in which so large a shift was set by d levels, this method put the edge of absorption over 1 eV too high."}}, "run_times": {"this_property": ["HSE06 single point with band energies (10 atoms, 180 k-points, bands at 4 k-points): 23 s on 16 vCPUs (Intel Xeon).", "r²SCAN single point with independent-particle optics (10 atoms, 180 k-points, 62 bands, k·p interpolation between the k-points): 48 s on 4 vCPUs (Intel Xeon).", "r²SCAN single point with independent-particle optics (10 atoms, 180 k-points, 1 k-point for the optics, 15 empty bands): 16 s on 4 vCPUs (Intel Xeon).", "Together these used 10 vCPU-minutes."]}}